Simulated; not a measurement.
{"formula": "HfSe3", "space_group": "P2_1/m", "property": "doping limits", "method": {"name": "r²SCAN+rVV10 supercells of the charged native defects, at one k-point, corrected for their size, and set against HSE06's band edges", "program": "VASP 6.6.1, with our DFT code for the band edges and the permittivity, and pydefect 0.10.1 for the correction", "known_error": "Where two crystals' limits differed by 0.75 eV or more, the one with the lower value had reached the higher measured carrier density in 26 of 26 p-type pairs, mostly against three oxides, and 36 of 47 n-type ones, and in wide gaps the limits can be too hopeful by 0.7 eV or more."}, "notes": ["The limits are from vacancies of Hf and Se; the vacancy of a whole Se₂ group; interstitial Hf and Se; the antisites Hf on Se and Se on Hf. Net charges are in brackets, with any spin. The elements' usual charges are no guide here, so each is taken with its electrons paired at growing charges of both signs, up to one that is too great for it, and beyond 4 only as far as its ions' full charges lead. Unpaired electrons are tried where one of those states has a level for them. A listed state needn't be the defect's stable one anywhere in the gap, and at a high charge may include carriers that the host traps beside it. A defect that rebuilds its bonds in a way that wasn't calculated may cost less, which would make a limit too hopeful. No group was calculated as an interstitial. The supercell has 48 atoms, and its images lie 10.3 Å apart. There, at one mean-value k-point, away from Γ, VASP relaxed 144 defect structures with PBEsol, and then, with r²SCAN+rVV10, each defect's best at each charge that it held. A relaxation stops, often at its first step in the second functional, once it is predicted to gain under 4 meV more in the first or 8 meV in the second, and that gain is counted. One that runs out of steps may have up to 50 meV left. The size correction (after Kumagai and Oba) uses a static permittivity of 6.7 to 16.5 by axis.", "A limit is the Fermi level at which the first of these native defects costs nothing, and says nothing of whether a dopant dissolves or is shallow.", "The remaining notes are on the crystal's structure and ground state.", "With spin–orbit coupling a gap in r²SCAN+rVV10 is usually too narrow, so it needn't be nearer the real one than the gap without."], "caution": "The crystal's structure or ground state is in some doubt; see the notes after the results.", "values": {"host_band_gap_eV": 0.94, "p_type_limit_above_valence_band_eV": -0.83, "n_type_limit_below_conduction_band_eV": -0.83, "growth_for_these_limits": "the best for each doping"}, "structure": {"cell": {"a": 5.404, "b": 3.726, "c": 9.464, "beta": 97.66}, "sites": [["Hf", "2e", 0.214, 0.25, 0.3435], ["Se", "2e", 0.047, 0.25, 0.8259], ["Se", "2e", 0.6117, 0.25, 0.8307], ["Se", "2e", 0.7372, 0.25, 0.4469]], "relaxed_in": "r²SCAN+rVV10", "starting_structure": "a calculated one from the Materials Project"}, "ground_state": {"method": "r²SCAN+rVV10", "program": "our DFT code", "energy_above_hull_meV_per_atom": 0, "magnetic_order": "none"}, "notes_on_the_results": {"notes": ["Aligned by the mean electrostatic potential, HSE06's valence-band top lies 0.20 eV below r²SCAN+rVV10's, and its conduction-band bottom 0.22 eV above r²SCAN+rVV10's, whose gap is 0.52 eV with the supercell's settings. These values leave out spin–orbit coupling, which narrows the ground state's gap by 0.11 eV. The chemical potentials are bounded by the crystal's competing phases, calculated in our DFT code with r²SCAN+rVV10 at 0 K. Any lower form of its own formula is ignored.", "p-type limit: −0.83 eV, counted from the valence-band top into the gap, and so inside the band. Only with the Fermi level there would Hf on Se (4+) cost nothing. This is in the growth that favours p-type doping most, with chemical potentials, counted from the elements at 0 K, of −4.69 eV for Hf and 0.00 eV for Se, in equilibrium with elemental Se.", "In that growth, with the Fermi level at the valence-band top, the formation energies, in the order in which the donors would pin it, are 3.33 eV for Hf on Se (4+), 3.88 eV for interstitial Hf (4+), 3.96 eV for interstitial Se (4+), 2.01 eV for Se on Hf (2+, spin 1), 3.13 eV for Hf on Se (3+, spin 1/2), 3.33 eV for interstitial Hf (3+, spin 1/2), 2.23 eV for the Se vacancy (2+), 2.32 eV for interstitial Se (2+), 2.40 eV for the Se₂ vacancy (2+), 8.90 eV for Hf on Se (6+), 7.78 eV for Hf on Se (5+, spin 1/2), 3.18 eV for interstitial Hf (2+), 3.42 eV for Hf on Se (2+), 1.81 eV for Se on Hf (+, spin 1/2), 3.70 eV for the Hf vacancy (2+), 2.21 eV for interstitial Se (+, spin 1/2), 2.85 eV for the Se vacancy (+, spin 1/2), 3.26 eV for the Hf vacancy (+, spin 1/2), 3.47 eV for the Se₂ vacancy (+, spin 1/2), 3.63 eV for interstitial Hf (+, spin 1/2) and 3.90 eV for Hf on Se (+, spin 1/2). Where a defect costs more at a greater charge, by these energies it never takes that charge with the Fermi level in the gap. Hf on Se (4+) has 6 Se at 2.53 to 2.77 Å, where Se had 1 Se at 2.36 Å and 2 Hf at 2.74 Å, and lies 2.1 Å off the site, and one Se atom has moved 1.7 Å towards the defect's site.", "n-type limit: −0.83 eV, counted from the conduction-band bottom into the gap, and so inside the band. Only with the Fermi level there would the Hf vacancy (4−) cost nothing. This is in the growth that favours n-type doping most, with chemical potentials, counted from the elements at 0 K, of −4.53 eV for Hf and −0.05 eV for Se, in equilibrium with solid HfSe₂ from the Materials Project.", "In that growth, with the Fermi level at the conduction-band bottom, the formation energies, in the order in which the acceptors would pin it, are 3.33 eV for the Hf vacancy (4−), 2.57 eV for the Hf vacancy (3−, spin 1/2), 2.21 eV for the Hf vacancy (2−, spin 1), 6.15 eV for interstitial Se (4−), 6.61 eV for Hf on Se (4−, spin 1), 5.03 eV for interstitial Se (3−, spin 1/2), 5.55 eV for Hf on Se (3−, spin 1/2), 5.57 eV for interstitial Hf (3−, spin 1/2), 3.74 eV for interstitial Se (2−), 4.60 eV for Hf on Se (2−), 2.36 eV for Se on Hf (−, spin 1/2), 4.79 eV for the Se vacancy (2−, spin 1), 4.82 eV for interstitial Hf (2−), 2.53 eV for the Hf vacancy (−, spin 1/2), 3.03 eV for interstitial Se (−, spin 1/2), 4.31 eV for Hf on Se (−, spin 1/2), 4.43 eV for interstitial Hf (−, spin 1/2), 4.50 eV for the Se vacancy (−, spin 1/2) and 5.57 eV for the Se₂ vacancy (−, spin 3/2). Where a defect costs more at a greater charge, by these energies it never takes that charge with the Fermi level in the gap. Around the Hf vacancy (4−), its 8 nearest Se (at first 2.71 to 2.88 Å away) move by up to 0.4 Å outwards and 0.4 Å inwards.", "The Hf vacancy (4+), the Hf vacancy (3+), the Se vacancy (4+), the Se vacancy (3+), the Se₂ vacancy (4+), the Se₂ vacancy (3+), interstitial Se (3+), Se on Hf (4+) and Se on Hf (3+) are left out, since each doesn't hold that charge here, and takes electrons from the valence band or from distant atoms. The Se vacancy (4−), the Se vacancy (3−), the Se₂ vacancy (2−), interstitial Hf (4−), Hf on Se (5−) and Se on Hf (2−) are left out, since each doesn't hold that charge here, and gives electrons to the conduction band or to distant atoms. Whether a defect holds a charge was tested only in PBEsol or r²SCAN, so a state that is left out might be held with the Fermi level between r²SCAN's band edge and HSE06's. Both limits lie beyond r²SCAN's own band edges, so such a state could pin the Fermi level sooner. A hole or an electron in a wide orbital that is made of a band's own states is taken to move with that band's edge from r²SCAN to HSE06. The formation energies above include that change, which is 0.80 eV for the Hf vacancy (2+), 0.60 eV for the Hf vacancy (+, spin 1/2), 0.22 eV for the Se₂ vacancy (+, spin 1/2), 0.40 eV for interstitial Se (4+), 0.20 eV for Se on Hf (2+, spin 1), 0.20 eV for Se on Hf (+, spin 1/2), 0.20 eV for the Hf vacancy (−, spin 1/2), 0.44 eV for the Se vacancy (2−, spin 1), 0.44 eV for the Se vacancy (−, spin 1/2), 0.66 eV for the Se₂ vacancy (−, spin 3/2), 0.44 eV for interstitial Se (4−), 0.22 eV for interstitial Se (−, spin 1/2), 0.44 eV for interstitial Se (3−, spin 1/2), 0.44 eV for Hf on Se (4−, spin 1), 0.22 eV for Hf on Se (3−, spin 1/2) and 0.22 eV for Se on Hf (−, spin 1/2). Far inside a band, a charge state that wasn't calculated can form first. So may one that the defect doesn't hold at the band's edge. Such a limit can therefore be too hopeful, by up to about 1 eV.", "The remaining notes are on the crystal's structure and ground state.", "At its size, the gap in r²SCAN+rVV10 is typically 20 to 40% too narrow, by our tests, and can be under half the real one."]}, "run_times": {"this_property": ["Our DFT code, r²SCAN single point, 2 runs (8 atoms): 7 s (48 k-points) and 14 s (210 k-points) on 4 vCPUs (AMD EPYC).", "Our DFT code, r²SCAN single point with band energies (8 atoms, 126 k-points, bands at 191 k-points): 7 s on 16 vCPUs (AMD EPYC).", "Our DFT code, r²SCAN single point with band energies, 3 runs (8 atoms): from 10 s (126 k-points, bands at 19 k-points) to 12 s (126 k-points, bands at 24 k-points) on 4 vCPUs (AMD EPYC), summing to 33 s.", "Our DFT code, HSE06 single point with band energies (8 atoms, 80 k-points, bands at 4 k-points): 2.0 min on 16 vCPUs (Intel Xeon).", "Our DFT code, r²SCAN DFPT Γ-point phonons, permittivity and Born charges with their ground state (8 atoms, 126 k-points, 840-point k-mesh for the density and further k-points of its own for the field's response): 11 min on 16 vCPUs (AMD EPYC).", "pydefect, finite-size charge corrections, 198 runs: 1 to 3 s each on 4 vCPUs, summing to 6.9 min.", "Its runs, timed or not, include those on the perfect crystal, and any on an element, but not those behind its hull of competing phases."]}}